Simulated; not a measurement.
{"formula": "K2CrCl3F", "space_group": "Immm", "property": "Bader charges", "method": {"name": "r²SCAN+U (U = 1 eV on Cr), with Bader's analysis of the density", "program": "our DFT code", "known_error": "In our tests on over 100 crystals, our DFT code's and VASP's mean charges of an element differed by 0.01 e in the median, and by about 0.3 e at most, in perchlorates, where our DFT code's match a calculation with all the electrons."}, "notes": ["A Bader charge is not an oxidation state: in a salt it's usually smaller, and in an alloy it also counts how the atoms share the space.", "Our own script averages the atoms' charges, and gives any maximum of the density on a bond between two like atoms of a non-metal or metalloid to those atoms.", "The remaining notes are on the crystal's structure and ground state.", "In our tests on five chlorides and bromides, the gap in r²SCAN with a U was up to 1.5 eV too narrow. We have tested no fluoride, whose gap may be several eV too narrow.", "r²SCAN+U can choose the wrong magnetic order, or give one to a crystal that really has none."], "caution": "The crystal's structure or ground state is in some doubt; see the notes after the results.", "values": {"mean_charges_e": {"K": 0.86, "Cr": 1.51, "Cl": -0.81, "F": -0.81}, "mean_basin_volumes_Å3": {"K": 20.8, "Cr": 10.9, "Cl": 32.4, "F": 15.0}}, "structure": {"cell": {"a": 3.985, "b": 5.074, "c": 16.335}, "sites": [["K", "4i", 0, 0, 0.3515], ["Cr", "2a", 0, 0, 0], ["Cl", "2d", 0.5, 0, 0.5], ["Cl", "4i", 0, 0, 0.16], ["F", "2b", 0, 0.5, 0.5]], "relaxed_in": "r²SCAN+U (U = 1 eV on Cr)", "starting_structure": "a calculated one from the Alexandria database"}, "ground_state": {"method": "r²SCAN+U", "program": "our DFT code", "energy_above_hull_meV_per_atom": 5, "magnetic_order": "antiferromagnetic"}, "notes_on_the_results": {"notes": ["The remaining notes are on the crystal's structure and ground state.", "The lowest calculated mixture of competing phases rests on the fitted energy of Cr, with which that metal's compounds are usually off by 0.1 eV for each of its atoms, and seldom by over 0.3. Alloys and other metal-rich compounds of Cr are left out in r²SCAN+U, and one of them might lower the mixture."]}, "run_times": {"this_property": ["Our DFT code, r²SCAN+U single point with Bader charges (14 atoms, 144 k-points, spin-polarised): 29 s on 16 vCPUs (Intel Xeon)."]}}